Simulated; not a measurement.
{"formula": "AgBiOS", "space_group": "P4/nmm", "property": "phonon spectrum", "method": {"name": "harmonic phonons by finite displacements in r²SCAN", "program": "Our DFT code for the forces and phonopy 4.13 for the interpolation, with our own scripts for the force constants and sums", "known_error": "In our tests of r²SCAN, 11 of 136 crystals with a measured structure had an imaginary mode, and in 7 crystals whose lowest mode was at 20i to 73i cm⁻¹, VASP's lay within 9 cm⁻¹ of it."}, "notes": ["The force constants are from frozen waves at 7 distinct wavevectors, on a superlattice that is at least 11 Å across.", "The LO–TO splitting is from Born charges and ε∞ found by perturbation theory in our DFT code with r²SCAN.", "The optical frequencies at Γ are without the shift of the longitudinal modes.", "The zone's boundary is listed only where a wave doubles the cell.", "The dispersion's lines are in the reciprocal axes of the conventional cell, and run from Γ up to the wave that doubles the primitive cell. A point with * is interpolated, which is least sure for the lowest branches, and can make a real mode imaginary. At ζ = 0 the longitudinal modes have their shift for that direction.", "A negative frequency is an imaginary one.", "The vibrations are calculated without spin–orbit coupling, which can shift them with such heavy atoms.", "The remaining notes are on the crystal's structure and ground state.", "r²SCAN puts Cu's and Ag's filled d levels too high, so such a compound's gap is typically 0.6 to 1.1 eV too narrow, and can close.", "With spin–orbit coupling a gap in r²SCAN is usually too narrow, so it needn't be nearer the real one than the gap without."], "caution": "Some of these results are doubtful; see the notes after them.", "values": {"has_imaginary_modes": true, "most_imaginary_frequency_cm-1": -32, "most_imaginary_at": "Γ", "highest_frequency_cm-1": 505, "optical_frequencies_at_gamma_cm-1": [-32, -32, 27, 27, 52, 55, 55, 84, 130, 130, 152, 165, 165, 168, 260, 261, 261, 369, 418, 418, 442], "highest_longitudinal_frequency_at_gamma_cm-1": 504, "frequencies_at_zone_boundary_cm-1": {"M": [-29, -29, 49, 49, 63, 63, 89, 89, 139, 139, 151, 151, 193, 193, 210, 210, 217, 217, 237, 237, 298, 298, 468, 468], "A": [-29, -29, 53, 53, 62, 62, 90, 90, 138, 138, 150, 150, 193, 193, 210, 210, 215, 215, 237, 237, 298, 298, 466, 466], "Z": [14, 14, 18, 18, 32, 32, 53, 55, 67, 95, 95, 116, 116, 153, 153, 153, 251, 259, 262, 262, 368, 417, 417, 505], "R": [50, 50, 50, 50, 72, 72, 100, 100, 104, 104, 134, 134, 137, 137, 188, 188, 220, 220, 355, 355, 361, 361, 401, 401], "X": [50, 50, 55, 55, 64, 64, 100, 100, 105, 105, 137, 137, 138, 138, 178, 178, 223, 223, 355, 355, 361, 361, 400, 400]}, "dispersion_cm-1": {"(ζ, 0, 0)": {"ζ = 0": [-32, 0, 0, 0, 27, 27, 52, 55, 55, 84, 130, 130, 152, 165, 165, 168, 171, 260, 261, 369, 376, 418, 418, 442], "ζ = 1/8*": [8, 18, 35, 38, 40, 40, 53, 55, 65, 86, 127, 130, 148, 165, 165, 170, 180, 252, 266, 357, 391, 411, 416, 435], "ζ = 1/4*": [26, 36, 51, 55, 58, 58, 67, 72, 85, 105, 125, 126, 140, 161, 166, 175, 195, 242, 286, 348, 391, 398, 409, 422], "ζ = 3/8*": [40, 51, 52, 55, 61, 69, 80, 89, 116, 116, 118, 125, 140, 153, 166, 189, 204, 236, 321, 348, 369, 392, 398, 410], "ζ = 1/2": [50, 50, 55, 55, 64, 64, 100, 100, 105, 105, 137, 137, 138, 138, 178, 178, 223, 223, 355, 355, 361, 361, 400, 400]}, "(ζ, ζ, 0)": {"ζ = 0": [-32, 0, 0, 0, 27, 27, 52, 55, 55, 84, 130, 130, 152, 165, 165, 168, 171, 260, 261, 369, 376, 418, 418, 442], "ζ = 1/8*": [-14, 24, 27, 40, 46, 59, 63, 73, 79, 86, 127, 127, 145, 166, 167, 169, 186, 247, 252, 364, 396, 404, 407, 436], "ζ = 1/4*": [-19, 37, 46, 52, 55, 70, 87, 99, 105, 108, 134, 135, 143, 168, 178, 187, 202, 236, 237, 347, 358, 360, 424, 450], "ζ = 3/8*": [-26, 46, 48, 49, 59, 61, 85, 87, 130, 138, 138, 147, 175, 188, 190, 203, 215, 227, 233, 285, 315, 318, 453, 464], "ζ = 1/2": [-29, -29, 49, 49, 63, 63, 89, 89, 139, 139, 151, 151, 193, 193, 210, 210, 217, 217, 237, 237, 298, 298, 468, 468]}, "(0, 0, ζ)": {"ζ = 0": [-32, -32, 0, 0, 0, 27, 27, 52, 55, 55, 89, 130, 130, 152, 165, 165, 249, 260, 261, 261, 369, 418, 418, 504], "ζ = 1/8*": [-25, -25, 8, 8, 16, 27, 27, 52, 58, 58, 87, 130, 130, 152, 164, 164, 250, 260, 261, 261, 369, 418, 418, 505], "ζ = 1/4*": [-9, -9, 20, 20, 26, 26, 32, 52, 69, 69, 82, 127, 127, 153, 160, 160, 250, 259, 261, 261, 369, 417, 417, 505], "ζ = 3/8*": [10, 10, 20, 20, 31, 31, 46, 53, 74, 85, 85, 122, 122, 153, 155, 155, 251, 259, 262, 262, 369, 417, 417, 505], "ζ = 1/2": [14, 14, 18, 18, 32, 32, 53, 55, 67, 95, 95, 116, 116, 153, 153, 153, 251, 259, 262, 262, 368, 417, 417, 505]}}, "density_of_states": {"bin_width_cm-1": 40, "percent_of_modes": [5, 22, 11, 16, 12, 7, 4, 3, 6, 4, 5, 3, 0], "percent_imaginary": 1.1}, "mean_frequency_cm-1": null, "zero_point_energy_meV_per_atom": null, "vibrational_entropy_J_per_K_mol_atoms": null, "isochoric_heat_capacity_J_per_K_mol_atoms": null}, "structure": {"origin_choice": 2, "cell": {"a": 3.941, "c": 9.201}, "sites": [["Ag", "2a", 0.75, 0.25, 0], ["Bi", "2c", 0.25, 0.25, 0.3648], ["O", "2b", 0.75, 0.25, 0.5], ["S", "2c", 0.25, 0.25, 0.8015]], "relaxed_in": "r²SCAN", "starting_structure": "a calculated one, made by putting other elements into a structure from the Materials Project or the Crystallography Open Database and relaxing it with the learned potential PET-OMat"}, "ground_state": {"method": "r²SCAN", "program": "our DFT code", "energy_above_hull_meV_per_atom": 11, "magnetic_order": "none"}, "notes_on_the_results": {"notes": ["There are imaginary modes at 4 of the 7 wavevectors that were calculated. The lowest calculated mode is 32i cm⁻¹ at Γ. It has 80% of its kinetic energy on S, and moves the atoms mostly perpendicular to c. S moves furthest. So the crystal would distort at 0 K, unless zero-point motion prevents it. Heat can make such a structure stable, which harmonic phonons can't show.", "The sums over the modes don't count as values, since they need every mode to be real. With every imaginary mode, which is 1.1% of all, taken as a real one of the same size, the sums over the zone give a mean frequency of 177 cm⁻¹, a zero-point energy of 32.9 meV per atom, and at 298 K an entropy of 37.2 and a heat capacity of 23.0 J/(K·mol of atoms).", "The remaining notes are on the crystal's structure and ground state.", "The crystal lies 11 meV per atom above another structure of this formula, one from our own calculations in space group Pcca."]}, "run_times": {"this_property": ["Our DFT code, r²SCAN single point (8 atoms, 512 k-points): 22 s on 4 vCPUs (AMD EPYC).", "Our DFT code, r²SCAN single point, 30 runs: from 17 s (8 atoms, 512 k-points) to 2.0 min (32 atoms, 128 k-points) on 16 vCPUs (AMD EPYC), summing to 25 min.", "Our DFT code, r²SCAN DFPT permittivity and Born charges with their ground state (8 atoms, 192 k-points, further k-points of its own for the field's response): 20 s on 16 vCPUs (AMD EPYC).", "phonopy, phonon spectrum and thermal properties from given force constants (8 atoms): 2 s on 4 vCPUs (Intel Xeon).", "phonopy, phonon density of states from given force constants (8 atoms): 1 s on 4 vCPUs (Intel Xeon).", "phonopy, phonon dispersion from given force constants (8 atoms): 1 s on 4 vCPUs (Intel Xeon).", "Together these used 6.7 vCPU-hours."]}}